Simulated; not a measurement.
{"formula": "Ta4MoOSe9", "space_group": "R3m", "property": "orbital make-up of the electronic states", "method": {"name": "r²SCAN+rVV10, with Löwdin's projections of the states", "program": "our DFT code", "known_error": "In our tests on 61 crystals, our DFT code and VASP agreed within 0.05 eV on a centre and 1 point on a share nine times in ten, but another choice of orbitals often changes a share by 10 to 60% of itself, and typically moves a centre by 0.1 eV, or by 0.3 for an early metal's d and 0.7 for a metal's p."}, "notes": ["Our DFT code projects the states on free atoms' orbitals, made orthogonal by Löwdin's method, and our own script averages over energy, so counts and shares are approximate.", "A shell's centre is the mean energy of the middle 80% of its filled states, over all its element's atoms, and its marks are the means around their 10% and 90% points. Its count includes its share of the bonds, so a formally empty shell has one too.", "What a shell has below the lowest energy that is counted, as in the 2s bands of N, O and F, is left out, so its count can be short.", "Energies are from the Fermi level, and states are counted down to −12 eV. A shell may have gaps between its marks, so its centre is a mean and needn't be a level. Weight in a distant band can pull a mark far out, and the centre too.", "Densities of states are of both spins, and are converged to about 5%, except beside narrow peaks and in dips. Those at the Fermi level are averaged over about 0.1 eV, so beside a steep edge they take in its tail.", "The rest of the states lies in shells that aren't named, such as most elements' outer s, or in no orbital, as between the atoms. Most metals' empty p shells aren't projected on, so their neighbours' counts and shares take in part of that weight.", "These states are calculated without spin–orbit coupling, which would split Se 4p and Ta 5d.", "The remaining notes are on the crystal's structure and ground state.", "The magnetic orders were compared without spin–orbit coupling, which is strong on Ta, and can change which is lowest.", "r²SCAN+rVV10 can give a metal moments that are too large, or that the real one lacks, and can choose the wrong order."], "caution": "The crystal's structure or ground state is in some doubt; see the notes after the results.", "values": {"filled_shells": {"Ta 5d": {"electrons_per_atom": 3.4, "centre_eV": -2.89, "lower_mark_eV": -5.7, "upper_mark_eV": -0.5}, "Mo 4d": {"electrons_per_atom": 4.9, "centre_eV": -2.77, "lower_mark_eV": -5.3, "upper_mark_eV": -0.9}, "O 2p": {"electrons_per_atom": 4.8, "centre_eV": -5.47, "lower_mark_eV": -6.7, "upper_mark_eV": -2.5}, "Se 4p": {"electrons_per_atom": 4.2, "centre_eV": -3.25, "lower_mark_eV": -5.5, "upper_mark_eV": -1.3}}, "states_at_the_fermi_level_per_eV_per_atom": 0.43, "mean_states_per_eV_per_atom_in_ranges_from_the_fermi_level": {"−1.5 to 0 eV": 0.46, "−0.3 to 0 eV": 0.26, "0 to 0.3 eV": 0.45, "0 to 1.5 eV": 0.23}, "shares_at_the_fermi_level_percent": {"Ta 5d": 72, "Se 4p": 16, "O 2p": 5, "Mo 4d": 1, "the rest": 6}, "states_at_the_fermi_level_per_eV_per_atom_of_its_element": {"Ta 5d": 1.17, "Mo 4d": 0.033, "O 2p": 0.32, "Se 4p": 0.12}}, "structure": {"cell": {"a": 3.366, "c": 95.038}, "sites": [["Ta", "3a", 0, 0, 0], ["Ta", "3a", 0, 0, 0.1951], ["Ta", "3a", 0, 0, 0.3907], ["Ta", "3a", 0, 0, 0.7928], ["Mo", "3a", 0, 0, 0.5965], ["O", "3a", 0, 0, 0.3433], ["Se", "3a", 0, 0, 0.1083], ["Se", "3a", 0, 0, 0.144], ["Se", "3a", 0, 0, 0.3147], ["Se", "3a", 0, 0, 0.5106], ["Se", "3a", 0, 0, 0.5462], ["Se", "3a", 0, 0, 0.7061], ["Se", "3a", 0, 0, 0.7418], ["Se", "3a", 0, 0, 0.9126], ["Se", "3a", 0, 0, 0.947]], "relaxed_in": "r²SCAN+rVV10", "starting_structure": "a calculated one, made by putting other elements into a structure from the Materials Project or the Crystallography Open Database and relaxing it with the learned potential PET-OMat"}, "ground_state": {"method": "r²SCAN+rVV10", "program": "our DFT code", "energy_above_hull_meV_per_atom": 105, "magnetic_order": "ferrimagnetic", "kind_of_order_is_decided_in_this_method": false}, "notes_on_the_results": {"notes": ["Within 1.5 eV of the Fermi level the density of states, per eV and atom and averaged over about 0.1 eV, is highest (0.73) at the lower end of that range. Within 1.5 eV of the Fermi level it is lowest (0.077) at +1.10 eV.", "The remaining notes are on the crystal's structure and ground state.", "The magnetic order is undecided, since the lowest states are too close to rank with confidence.", "The Ta ions lie on a symmetry axis and, by a rough count from the net moment, may have their d level partly filled, and no run started from a Jahn–Teller distortion that alternates from ion to ion. So r²SCAN+rVV10 could have missed a gap that needs such a distortion, or an order of the orbitals or charges."]}, "run_times": {"this_property": ["Our DFT code, r²SCAN+rVV10 single point with density of states (15 atoms, 12×12×12 k-mesh, 22×22×22 k-mesh for the density of states, spin-polarised): 28 min on 16 vCPUs (AMD EPYC)."]}}